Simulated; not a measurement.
{"formula": "ScMgGa4", "space_group": "Immm", "property": "orbital make-up of the electronic states", "method": {"name": "r²SCAN, with Löwdin's projections of the states", "program": "our DFT code", "known_error": "In our tests on 61 crystals, our DFT code and VASP agreed within 0.05 eV on a centre and 1 point on a share nine times in ten, but another choice of orbitals often changes a share by 10 to 60% of itself, and typically moves a centre by 0.1 eV, or by 0.3 for an early metal's d and 0.7 for a metal's p."}, "notes": ["Our DFT code projects the states on free atoms' orbitals, made orthogonal by Löwdin's method, and our own script averages over energy, so counts and shares are approximate.", "A shell's centre is the mean energy of the middle 80% of its filled states, over all its element's atoms, and its marks are the means around their 10% and 90% points. Its count includes its share of the bonds, so a formally empty shell has one too.", "Energies are from the Fermi level, and states are counted down to −17 eV. A shell may have gaps between its marks, so its centre is a mean and needn't be a level. Weight in a distant band can pull a mark far out, and the centre too.", "Densities of states are of both spins, and are converged to about 5%, except beside narrow peaks and in dips. Those at the Fermi level are averaged over about 0.1 eV, so beside a steep edge they take in its tail.", "The rest of the states lies in shells that aren't named, such as most elements' outer s, or in no orbital, as between the atoms. Most metals' empty p shells aren't projected on, so their neighbours' counts and shares take in part of that weight.", "The d shell of Sc is wide enough to take in part of the neighbours' states, so its weight in the filled states and at the Fermi level can be too high."], "structure": {"cell": {"a": 4.296, "b": 6.402, "c": 7.717}, "sites": [["Sc", "2a", 0, 0, 0], ["Mg", "2d", 0.5, 0, 0.5], ["Ga", "8l", 0, 0.2174, 0.334]], "relaxed_in": "r²SCAN", "starting_structure": "a calculated one from the Alexandria database"}, "values": {"filled_shells": {"Sc 3d": {"electrons_per_atom": 2.0, "centre_eV": -1.84, "lower_mark_eV": -6.1, "upper_mark_eV": -0.2}, "Ga 4s": {"electrons_per_atom": 1.1, "centre_eV": -7.07, "lower_mark_eV": -10.3, "upper_mark_eV": -2.4}, "Ga 4p": {"electrons_per_atom": 2.4, "centre_eV": -3.77, "lower_mark_eV": -8.4, "upper_mark_eV": -1.0}}, "states_at_the_fermi_level_per_eV_per_atom": 0.35, "mean_states_per_eV_per_atom_in_ranges_from_the_fermi_level": {"−1.5 to 0 eV": 0.34, "−0.3 to 0 eV": 0.35, "0 to 0.3 eV": 0.3, "0 to 1.5 eV": 0.42}, "shares_at_the_fermi_level_percent": {"Sc 3d": 43, "Ga 4p": 39, "Ga 4s": 9, "the rest": 8}, "states_at_the_fermi_level_per_eV_per_atom_of_its_element": {"Sc 3d": 0.91, "Ga 4s": 0.048, "Ga 4p": 0.21}}, "ground_state": {"method": "r²SCAN", "program": "our DFT code", "energy_above_hull_meV_per_atom": 31, "magnetic_order": "none"}, "notes_on_the_results": {"notes": ["Within 1.5 eV of the Fermi level the density of states, per eV and atom and averaged over about 0.1 eV, is highest (0.60) at +1.20 eV. Within 1.5 eV of the Fermi level it is lowest (0.25) at +0.35 eV."]}, "run_times": {"this_property": ["Our DFT code, r²SCAN single point with density of states (6 atoms, 10×10×10 k-mesh, 18×18×18 k-mesh for the density of states): 35 s on 16 vCPUs (Intel Xeon)."]}}